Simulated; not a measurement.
{"formula": "SrAu9In2", "space_group": "R-3m", "property": "Mössbauer parameters", "of": {"nucleus": "197Au"}, "method": {"name": "r²SCAN", "program": "dft", "known_error": "Those of linear gold(I) were 11 to 38% too small, and those of square-planar gold(III) up to 1.9 mm/s off, most of all where the measured one is near zero."}, "notes": ["Spin–orbit coupling is left out, which can move the gradients at and beside Au and In. In our tests it moved some heavy elements' by next to nothing, and Bi's in Bi₂Se₃ by over half."], "structure": {"cell": {"a": 5.646, "c": 27.086}, "sites": [["Sr", "3a", 0, 0, 0], ["Au", "3b", 0, 0, 0.5], ["Au", "6c", 0, 0, 0.3335], ["Au", "18h", 0.1644, 0.8356, 0.2481], ["In", "6c", 0, 0, 0.1449]], "relaxed_in": "r²SCAN", "starting_structure": "a calculated one from the Alexandria database"}, "values": {"sites": {"Au1": {"isomer_shift_mm_per_s": null, "quadrupole_splitting_mm_per_s": -2.77, "Vzz_1e21_V_per_m2": -26.1, "asymmetry": 0, "Vzz_axis": "along c"}, "Au2": {"isomer_shift_mm_per_s": null, "quadrupole_splitting_mm_per_s": -2.8, "Vzz_1e21_V_per_m2": -26.4, "asymmetry": 0, "Vzz_axis": "along c"}, "Au3": {"isomer_shift_mm_per_s": null, "quadrupole_splitting_mm_per_s": -2.44, "Vzz_1e21_V_per_m2": -21.9, "asymmetry": 0.56, "Vzz_axis": "at 42° to its shortest bond (to Au)"}}}, "ground_state": {"method": "r²SCAN", "program": "dft", "energy_above_hull_meV_per_atom": 65, "magnetic_order": "none"}, "notes_on_the_results": {"notes": ["The parameters are for atoms at rest. Velocities are for the γ ray of 77.3 keV. The splitting has the sign of eQVzz, for the ground level's tabulated quadrupole moment Q of +547 mb (Stone, IAEA, INDC(NDS)-0833, 2021). A site's number counts its element's sites in the structure's order.", "At Au1 the isomer shift comes out as +1.04 mm/s.", "At Au2 the isomer shift comes out as +1.89 mm/s.", "At Au3 the isomer shift comes out as +0.72 mm/s.", "By Löwdin's projections in the DFT code, Au1's d orbitals hold 9.73 electrons, and dxy + dx²−y² − (dxz + dyz)/2 − dz² is +0.01, with z along the axis of Vzz; Au2's d orbitals hold 9.74 electrons, and dxy + dx²−y² − (dxz + dyz)/2 − dz² is +0.04, with z along the axis of Vzz; Au3's d orbitals hold 9.72 electrons, and dxy + dx²−y² − (dxz + dyz)/2 − dz² is +0.03, with z along the axis of Vzz. These counts move charge from anions to cations, so they compare only between sites with like neighbours, and to about 0.03 electron. A positive imbalance makes Vzz more positive, but uneven p orbitals, which aren't counted, often outweigh it.", "The isomer shift is against a source in Pt, from the density at the nucleus by a straight line that is fitted to the measured shifts of 12 sites. It misses those by nearly a fifth of their range, so the shift isn't given as a value."]}, "run_times": {"this_property": ["r²SCAN single point with electric field gradients (12 atoms, 864 k-points): 75 s on 4 vCPUs (Intel Xeon).", "r²SCAN single point with electric field gradients on a coarser k-mesh as a check (12 atoms, 392 k-points): 31 s on 4 vCPUs (Intel Xeon).", "r²SCAN single point (12 atoms, 392 k-points): 60 s on 4 vCPUs (Intel Xeon).", "Together these used 11 vCPU-minutes."]}}